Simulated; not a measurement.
{"formula": "Ru2TaIn", "space_group": "P4/mmm", "property": "Bader charges", "method": {"name": "r²SCAN, with Bader's analysis of the density", "program": "our DFT code", "known_error": "In our tests on over 100 crystals, our DFT code's and VASP's mean charges of an element differed by 0.01 e in the median, and by about 0.3 e at most, in perchlorates, where our DFT code's match a calculation with all the electrons."}, "notes": ["A Bader charge is not an oxidation state: in a salt it's usually smaller, and in an alloy it also counts how the atoms share the space.", "Our own script averages the atoms' charges, and gives any maximum of the density on a bond between two like atoms of a non-metal or metalloid to those atoms.", "Electrons between the atoms, as in an electride, count as an atom's unless the density has a maximum there.", "The values leave out spin–orbit coupling."], "values": {"mean_charges_e": {"Ru": -0.96, "Ta": 1.43, "In": 0.48}, "mean_basin_volumes_Å3": {"Ru": 18.1, "Ta": 12.7, "In": 15.5}}, "structure": {"cell": {"a": 3.184, "c": 6.347}, "sites": [["Ru", "2g", 0, 0, 0.2332], ["Ta", "1c", 0.5, 0.5, 0], ["In", "1d", 0.5, 0.5, 0.5]], "relaxed_in": "r²SCAN", "starting_structure": "a calculated one from the Open Quantum Materials Database"}, "ground_state": {"method": "r²SCAN", "program": "our DFT code", "energy_above_hull_meV_per_atom": 16, "magnetic_order": "none"}, "notes_on_the_results": {"notes": ["The remaining notes are on the crystal's structure and ground state.", "The crystal lies 16 meV per atom above another structure of this formula, one from the Materials Project in space group Fm-3m."]}, "run_times": {"this_property": ["Our DFT code, r²SCAN single point with Bader charges (4 atoms, 3,150 k-points): 22 s on 4 vCPUs (AMD EPYC)."]}}